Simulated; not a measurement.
{"property": "core-level binding energies and their shifts (XPS)", "surface": "bare Rh(111)", "species": "EtOH (ethanol), adsorbed whole. Its O is bonded to 1 Rh of the surface.", "structure_from": "r²SCAN+rVV10 in our DFT code relaxed it, after a search with a learned potential. It's the lowest structure found in which the adsorbate stays whole, and its reactions, which may lead lower, weren't searched for. In that functional it lies at -0.94 eV from the clean slab and the free adsorbate.", "series": ["Core levels after adsorption of water and the alcohols, ROH, on bare Rh(111), changing the group R", "Core levels after adsorption of ethyl compounds, EtX, on bare Rh(111), changing the head group X", "Core levels after adsorption of EtOH on the close-packed faces of bare metals, changing the metal"], "slab": "The slab was cut from the bulk crystal, with 4 atomic layers. The lowest 2 are held at the bulk's places. Here its cell has 64 Rh, 2 C, O and 6 H in all, on 0.99 nm², which makes 1.01 of the added species per nm².", "definition": "A binding energy is the energy that takes one electron out of that atom's core shell, with the other electrons relaxed and the nuclei held, as in the main line of an X-ray photoelectron spectrum (XPS). It counts from the Fermi level. For a shift from a gas, the clean face's work function is added. A shift is this line less the other, so that a positive one is a higher binding energy. Its initial-state part is the change in the depth of the shell's Kohn–Sham level without a hole, and its final-state part is the rest, which is negative where the hole is better screened. Satellites, multiplets and vibrations are left out.", "method": "Plane-wave PAW DFT in VASP 6.6.1, in r²SCAN, RPBE and PBEsol, all on that one structure, with a cutoff of 450 eV, real-space projectors, Gaussian smearing of 0.15 eV, a Γ-centred 3×3 mesh, and the Coulomb kernel cut off across the vacuum. The PAW files are Rh, C, O and H. Each energy is the difference of two self-consistent total energies, with and without the hole (ΔSCF). The hole is spherical and has no spin, and the rest of the core is frozen. The runs have no spin. The electron goes to the Fermi level. Our own classical correction, for a charge and its mirror image with the calculated dipole, takes out the repulsion of the hole's periodic images. Charges are Bader's, from critic2, and count the hole's own. They're only a rough guide to a shift, since a hole makes its atom's basin swell, and the border between two atoms of one element moves easily. So a species' gain of Bader electrons overstates what the hole draws from the slab, most of all where its atom is bonded to the surface. A bond here is a distance within about 0.4 Å of the sum of two covalent radii.", "scale": "The calculation gives only differences, so each functional is made to match one measured line of each element, which no shift depends on: O 1s at 539.9 eV in H2O gas (as given by Ozaki et al., 2016); C 1s at 290.84 eV in CH4 gas (as given by Wang and Chong, 2025); Rh 3d5/2 at 307.2 eV from the Fermi level in rhodium (as given by the X-Ray Data Booklet).", "known_errors": "Our lab check was on faces of metals, clean and with atoms or small molecules. r²SCAN missed 19 measured shifts of the substrate's own top atoms by 0.07 eV on average, or 20% of their mean size (RPBE by 0.06 eV and PBEsol by 0.06 eV), and by 0.1 at most, and had the right sign in 15 of the 15 of 0.2 eV or more. It missed 34 binding energies by 0.20 eV on average, or 0.05% (RPBE by 0.26 eV and PBEsol by 0.27 eV), and by 0.7 at most. In a change of those from one species or surface to another it missed by 0.29 eV, or 23% of the changes' mean size. That met our own marks. On the molecules by which we chose the PAW files, r²SCAN's shifts differed on average from those of all-electron PySCF, whose whole core relaxes, by 0.03 eV for O (2%; 8 molecules; 0.05 eV in the final-state part alone) and 0.05 eV for C (1%; 10 molecules; 0.03 eV in the final-state part alone). No all-electron calculation has tested the frozen core of Rh. In tests on Al, Cu or Ru, a line moved by 0.02 eV on average and 0.07 at most with the holes twice as far apart, at the same coverage (6 holes, in PBEsol); by 0.01 eV on average and 0.02 at most with a finer k-mesh (6 holes, in PBEsol); by 0.04 eV on average and 0.14 at most with a cutoff of 600 eV and exact projectors (6 holes, in r²SCAN). At the top of a tall species the holes' distance moved one by 0.11 eV. No thicker slab of a metal was tested. No shift of a surface species from a free molecule was checked against measurements, and such a one also has the error of the face's vacuum level. The lines are for this coverage, and include the field of the species in the other cells. In three PBEsol tests outside metals, a quarter of the coverage moved a line by 0.14 to 0.37 eV, or 14 to 27% of the species' change to the vacuum level. A line also depends on its structure: bonds 0.02 Å shorter moved one molecule's Hf 4f by 0.22 eV.", "substrate": {"about": "Its own lines are of a hole in a supercell of 64 atoms of the bulk crystal, at the slab's calculated lattice. The scales' crystals have lattices of their own, so even a pure metal's line can differ a little from the one that sets its scale.", "binding_energy_eV": {"Rh 3d5/2": {"r²SCAN": 307.22, "RPBE": 307.22, "PBEsol": 307.22}}, "clean_face's_work_function_eV": {"r²SCAN": 5.14, "RPBE": 4.97, "PBEsol": 5.29}, "work_function_with_the_species_in_r²SCAN_eV": 4.24}, "lines": [{"line": "O 1s", "atom": "O1", "which_is": "O in EtOH, bonded to H and C, and to Rh of the surface", "atoms_like_it_with_itself": 1, "bond_lengths_ang": {"H": [0.97], "C": [1.45], "surface Rh": [2.23]}, "height_over_the_clean_face's_outermost_heavy_atom_ang": 2.3, "binding_energy_eV": {"r²SCAN": 532.75, "RPBE": 532.74, "PBEsol": 532.69}, "shifts": [{"from": "free EtOH's O bonded to H and C", "eV": {"r²SCAN": -0.88, "RPBE": -1.03, "PBEsol": -0.86}, "initial-state_part_in_r²SCAN_eV": 2.44, "final-state_part_in_r²SCAN_eV": -3.32}], "in_r²SCAN": {"bader_charge_without_and_with_the_hole_e": [-1.16, -0.82], "species'_gain_of_bader_electrons_with_the_hole": 0.44, "correction_for_the_hole's_images_already_included_eV": -0.03}}, {"line": "C 1s", "atom": "C2", "which_is": "C in EtOH, bonded to 2 H, O and C", "atoms_like_it_with_itself": 1, "bond_lengths_ang": {"H": [1.09, 1.1], "O": [1.45], "C": [1.5]}, "height_over_the_clean_face's_outermost_heavy_atom_ang": 3.1, "binding_energy_eV": {"r²SCAN": 286.22, "RPBE": 286.18, "PBEsol": 286.03}, "shifts": [{"from": "free EtOH's C bonded to 2 H, O and C", "eV": {"r²SCAN": -0.98, "RPBE": -1.11, "PBEsol": -1.04}, "initial-state_part_in_r²SCAN_eV": 1.48, "final-state_part_in_r²SCAN_eV": -2.46}], "in_r²SCAN": {"bader_charge_without_and_with_the_hole_e": [0.45, -0.62], "species'_gain_of_bader_electrons_with_the_hole": 0.4, "correction_for_the_hole's_images_already_included_eV": -0.08}}, {"line": "C 1s", "atom": "C3", "which_is": "C in EtOH, bonded to 3 H and C", "atoms_like_it_with_itself": 1, "bond_lengths_ang": {"H": [1.09, 1.09, 1.1], "C": [1.5]}, "height_over_the_clean_face's_outermost_heavy_atom_ang": 3.3, "binding_energy_eV": {"r²SCAN": 284.57, "RPBE": 284.62, "PBEsol": 284.4}, "shifts": [{"from": "free EtOH's C bonded to 3 H and C", "eV": {"r²SCAN": -1.02, "RPBE": -1.12, "PBEsol": -1.08}, "initial-state_part_in_r²SCAN_eV": 1.27, "final-state_part_in_r²SCAN_eV": -2.29}], "in_r²SCAN": {"bader_charge_without_and_with_the_hole_e": [-0.04, -1.13], "species'_gain_of_bader_electrons_with_the_hole": 0.32, "correction_for_the_hole's_images_already_included_eV": -0.13}}, {"line": "Rh 3d5/2", "atom": "Rh4", "which_is": "surface Rh bonded to 9 Rh, and to O of the species", "atoms_like_it_with_itself": 1, "bond_lengths_ang": {"Rh": "2.69 to 2.71", "species O": [2.23]}, "height_over_the_clean_face's_outermost_heavy_atom_ang": 0.1, "binding_energy_eV": {"r²SCAN": 307.02, "RPBE": 306.99, "PBEsol": 307.01}, "shifts": [{"from": "the substrate's own line", "eV": {"r²SCAN": -0.2, "RPBE": -0.23, "PBEsol": -0.21}, "initial-state_part_in_r²SCAN_eV": -0.33, "final-state_part_in_r²SCAN_eV": 0.13}], "in_r²SCAN": {"bader_charge_without_and_with_the_hole_e": [0.11, -0.02], "correction_for_the_hole's_images_already_included_eV": 0.0}}], "agreement_of_the_functionals": {"shifts_whose_sign_they_agree_on": 4, "shifts_whose_sign_they_disagree_on": 0, "their_mean_span": "0.11 eV, or 14% of the shifts' mean size"}, "clean_face's_top_atoms'_binding_energies_in_r²SCAN_eV": ["Rh bonded to 9 Rh, 0.0 Å deep: 306.79", "Rh bonded to 12 Rh, 2.2 Å deep: 307.41"], "structure": {"about": "In Å, with z along the outward normal. The atoms with lines are numbered, and the rest of the species and the slab's nearest atoms follow.", "cell_ang": [[10.714, 0.0, 0.0], [-5.357, 9.279, 0.0], [0.0, 0.0, 21.0]], "atoms": ["O1 0.00 0.00 0.00", "C2 -0.23 -1.21 0.78", "C3 1.09 -1.89 1.01", "Rh4 0.16 -0.10 -2.22", "H 1.79 -1.23 1.52", "H 1.55 -2.18 0.05", "H 0.94 -2.80 1.59", "H -0.93 -1.85 0.23", "H -0.69 -0.90 1.72", "H -0.80 0.55 0.04", "Rh 1.51 -2.43 -2.29", "Rh -1.19 -2.42 -2.30", "Rh 1.49 0.67 -4.43", "Rh 2.85 -0.09 -2.30", "Rh 1.50 2.24 -2.30", "Rh -1.18 0.68 -4.43", "Rh 0.16 -1.63 -4.43", "Rh -1.19 2.25 -2.30", "Rh -2.54 -0.09 -2.30", "Rh 4.18 -2.41 -2.29"]}, "run_times": ["the ground state of a slab in VASP, in PBEsol and then RPBE and then r²SCAN (73 atoms): 4,193 s on 16 vCPUs (AMD EPYC).", "a core hole of a slab in VASP, in PBEsol and then RPBE and then r²SCAN, 4 runs (73 atoms): 2,491 to 2,792 s each on 16 vCPUs (AMD EPYC)."]}